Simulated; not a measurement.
{"formula": "Li2Ga2GeS6", "space_group": "Fdd2", "property": "effective masses", "method": {"name": "r²SCAN without spin–orbit coupling or phonons, as the bare bands' conductivity masses, averaged over each edge's carriers at 300 K", "program": "The DFT code and BoltzTraP2 26.3.1", "known_error": "In our tests against HSE06 with spin–orbit coupling, r²SCAN's mean masses were 8% off for the electrons of 12 semiconductors and 13% off for the holes of nine, which were mostly too light."}, "notes": ["A carrier's mass is the harmonic mean over directions.", "The distance to the next band is the least at one k-point, among the states within 0.1 eV of the edge.", "Coordinates of k are in the reciprocal axes of the conventional cell.", "The remaining notes are on the crystal's structure and ground state.", "The gap in r²SCAN is typically 20 to 30% too narrow, by our tests."], "values": {"electron_mass_mₑ": 1.7, "electron_masses_by_direction_mₑ": {"along c": 1.3, "along a": 1.9, "along b": 2.3}, "electron_density_of_states_mass_mₑ": 2.5, "effective_density_of_conduction_states_at_300_K_per_cm3": 9.7e+19, "conduction_bottom_at": "near k = (0, 0, 0.42)", "distance_to_the_next_conduction_band_eV": 0.14, "hole_mass_mₑ": 1.5, "hole_masses_by_direction_mₑ": {"along a": 1.0, "along c": 1.4, "along b": 3.3}, "hole_density_of_states_mass_mₑ": 1.4, "effective_density_of_valence_states_at_300_K_per_cm3": 4.2e+19, "valence_top_at": "Γ", "distance_to_the_next_valence_band_eV": 0.0}, "structure": {"cell": {"a": 12.245, "b": 22.861, "c": 6.861}, "sites": [["Li", "16b", 0.0824, 0.2035, 0], ["Ga", "16b", 0.1108, 0.1161, 0.5563], ["Ge", "8a", 0, 0, 0.2645], ["S", "16b", 0.0574, 0.427, 0.5796], ["S", "16b", 0.067, 0.3685, 0.1062], ["S", "16b", 0.1022, 0.2735, 0.692]], "relaxed_in": "r²SCAN", "starting_structure": "a calculated one from the Materials Project"}, "ground_state": {"method": "r²SCAN", "program": "dft", "energy_above_hull_meV_per_atom": 33, "magnetic_order": "none"}, "run_times": {"this_property": ["r²SCAN single point with band energies, 5 runs (22 atoms, 20 k-points): from 16 s (bands at 32 k-points) to 86 s (bands at 165 k-points) on 16 vCPUs (AMD EPYC), summing to 4.9 min.", "r²SCAN single point with band energies (22 atoms, 20 k-points, bands at 1 k-point): 14 s on 4 vCPUs (AMD EPYC).", "BoltzTraP2, band interpolation and Boltzmann transport (22 atoms, 7 bands, 409 irreducible k-points): 4 s on 4 vCPUs (AMD EPYC).", "Together these used 80 vCPU-minutes."]}}